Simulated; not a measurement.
{"property": "hyperfine couplings of a paramagnetic defect, as ESR and ENDOR would see them", "host": "rock-salt MgO", "formula": "MgO", "defect": "Hg on a site of Mg", "symbol": "Hg_Mg", "charge": 2, "spin_S": "1", "method": "Every coupling is calculated by DFT, and not measured, in the plane-wave PAW program VASP 6.6.1 (a patched build), with the tensors as in Szász, Hornos, Marsman and Gali (Phys. Rev. B 88, 075202). Each is under its method's name: the screened hybrid HSE06; DD-PBE0, an unscreened hybrid with a share of 1/ε∞ = 0.333 of exact exchange (with ε∞ from r²SCAN in our DFT code); the meta-GGA r²SCAN; or the GGA PBEsol. With less exact exchange a trapped carrier tends to spread further. The cell has 160 sites, on r²SCAN's lattice from our DFT code, with the Γ point alone, a cutoff of 405 eV and the PAW files Hg, Mg_pv and O. The starting structure and the spin came from an earlier search over sites, shapes and spins, in r²SCAN and HSE06 in our DFT code. HSE06 relaxed it at that spin, aiming at forces under 0.05 eV/Å. Each method was then made self-consistent at that one structure and spin, from HSE06's orbitals. The contact term includes VASP's perturbative term for the core's polarisation at O, which VASP finds with a GGA's potential in every method. It leaves out the frozen core's polarisation at Hg and Mg. No zero-field splitting is given, since this method can't give one for spins on heavier atoms or on separate anions. The calculation is scalar-relativistic, with no spin–orbit coupling, and so has no g shift and no orbital term. It has no vibrations either. Nuclear spins, moments and abundances are from EasySpin's table, after Stone (IAEA INDC(NDS)-0658 and 0650).", "lab_check": "For nuclei other than transition-metal guests' own, the method passed its check against 73 measured couplings of 45 centres: HSE06's median error in a coupling's size was 7%, with 65 within 30%. DD-PBE0's was 7%, r²SCAN's 10% and PBEsol's 19%. HSE06's median error in 16 measured quadrupole couplings' sizes was 8%, and 58 of 71 centres had the point group of their source's model. Signs weren't checked, and many of the measured values were read from abstracts or from others' tables. Another 8 measured centres have no finished calculation.", "known_error": "In tests in HSE06 on a few centres, the largest coupling of the atom with the most spin changed by up to 7% in a cell twice as large (5 centres, in SiC, AlN, Si₃N₄ and HfO₂), by up to 3% with a higher cutoff and finer grids (9 centres), and by under 1% when relaxed further (10). In the first two of those tests, weaker couplings changed by up to 11% and 6%. All of those were at the Γ point. For five more centres in smaller cells of InGaZnO₄, In₂O₃ and ZnO, three of them at a mean-value point, the higher cutoff and finer grids changed none by over 4%. In narrower gaps the spin reaches further, and the errors are larger: for Se⁺ in Si, in PBEsol, 512 sites on a mesh changed the nearest Si's coupling by about 20%, and a weaker one by over a factor of two. Each PAW file was tested on a few small radicals or free ions, against all-electron X2C in PySCF in the same functional, with the coupling's operator by our own code. Each isotope below has VASP's error in a for the worst test with s-like spin, and for the worst with pure p or d spin, whose a comes from polarisation alone, where there was such a test. Those errors are percentages of the all-electron HSE06 value, and a positive one lies on the side away from zero. With p or d spin, much of r²SCAN's and PBEsol's difference from HSE06 in a is this error in the core's treatment, so b and the atoms' spins compare the functionals more fairly. The field gradients weren't tested in that way. Quadrupole couplings of B, Zn, Ga, Ge and In may be somewhat off. Searching 47 defects again, with three times the random moves, found a state that was over 0.1 eV lower at 5 of their 154 stable charges (3%), all in oxides.", "definitions": "Couplings are for H = S·A·I, with the state's whole spin S, and include the sign of the isotope's magnetic moment. The isotropic part a is the contact term. The axial part b is half of the dipolar principal value of largest size, so an axial tensor has a + 2b along its axis and a − b across it. At g = 2, 28.0 MHz splits a line by 1 mT. Vzz is the electric field gradient's principal value of largest size, and η is |Vxx − Vyy|/|Vzz|. In the methods other than HSE06, b and Vzz are from the principal values whose axes lie nearest to HSE06's. An atom's spin is the net spin, in electrons, of all the space that is nearer to it than to any other atom, so a vacancy's is shared among its neighbours. The parts by angular momentum are those within its PAW sphere, which misses much of a diffuse orbital and can take in some of a neighbour's. Places are in Å from the defect's middle. They and the axes are in the Cartesian frame of the primitive cell below. A small v is a vacancy.", "notes": ["The a of Hg is rough here, as it leaves out the core's polarisation. VASP's term for that is 28% of it in HSE06, 25% of it in DD-PBE0, 38% of it in r²SCAN and 67% of it in PBEsol."], "structure_in_HSE06": {"in_words": "One Hg lies on a 6-fold site of Mg, with 6 O at 2.15 to 2.16 Å.", "atoms_as_element_x_y_z_spin": ["Hg 0.00 0.00 0.00 0.39", "O -2.15 0.00 0.00 0.24", "O 2.15 0.00 0.00 0.24", "O 0.00 0.00 -2.15 0.24", "O 0.00 0.00 2.15 0.24", "O 0.00 2.16 0.00 0.24", "O 0.00 -2.16 0.00 0.24"]}, "spin_on_all_atoms_by_element": {"HSE06": {"Hg": 0.39, "Mg": -0.01, "O": 1.62}, "DD-PBE0": {"Hg": 0.39, "Mg": -0.01, "O": 1.62}, "r²SCAN": {"Hg": 0.39, "Mg": 0.0, "O": 1.61}, "PBEsol": {"Hg": 0.39, "Mg": 0.01, "O": 1.6}}, "isotopes": {"¹⁹⁹Hg": {"I": "1/2", "γ/2π_MHz/T": 7.712, "natural_abundance_percent": 16.87, "tests_on_radicals": {"with s-like spin": {"all_electron_a_in_HSE06_MHz": 6331, "VASP's_error_percent": {"HSE06": 7, "r²SCAN": 8, "PBEsol": 13}}, "VASP's_error_in_b_in_HSE06_percent": 9}}, "¹⁷O": {"I": "5/2", "γ/2π_MHz/T": -5.774, "Q_barn": -0.0256, "natural_abundance_percent": 0.038, "tests_on_radicals": {"with s-like spin": {"all_electron_a_in_HSE06_MHz": -275, "VASP's_error_percent": {"HSE06": 3, "r²SCAN": 15, "PBEsol": 6}}, "with pure p spin": {"all_electron_a_in_HSE06_MHz": -58.8, "VASP's_error_percent": {"HSE06": 5, "r²SCAN": 69, "PBEsol": 19}}, "VASP's_error_in_b_in_HSE06_percent": 2}}, "²⁵Mg": {"I": "5/2", "γ/2π_MHz/T": -2.608, "Q_barn": 0.199, "natural_abundance_percent": 10.0, "tests_on_radicals": {"with s-like spin": {"all_electron_a_in_HSE06_MHz": -177, "VASP's_error_percent": {"HSE06": 0, "r²SCAN": -6, "PBEsol": 0}}, "VASP's_error_in_b_in_HSE06_percent": 1}}}, "about_the_shells": "No symmetry was imposed on the runs. The approximate point group has those of the crystal's operations that keep the nearby atoms within 0.07 Å (0.2 Å in a flexible network, if its bonds match), and the main spins and their couplings within 15%, in HSE06 or on a mesh if one was run. Spins and tensors are averaged over it, since the supercell and its k-point often have less symmetry than the defect. Where they split like nuclei by more than that, the group found is too low. A shell is the nuclei of one element that lie about as far from the defect's middle and whose principal values match within about 5% of the largest, by symmetry or by chance. Its values are their mean, and its place, neighbours and axis are those of one of them. Only the defect's own atoms, those with the most spin and the most strongly coupled are given, and none that lies nearly as close to the defect's image in the next cell. The values are for one frozen structure, whose spin can be gathered on fewer atoms than ESR finds. A real centre that hops or tunnels between like distortions shows their average, and one on another of the host's sites may differ.", "approximate_point_group": "Oh", "shells": [{"nucleus": "¹⁹⁹Hg", "count": 1, "role": "the defect's own and the one with the most spin in HSE06", "place_Å": "0.00 0.00 0.00", "neighbours": "6 O at 2.15 to 2.16 Å", "spin_on_each_atom": {"HSE06": 0.392, "DD-PBE0": 0.392, "r²SCAN": 0.394, "PBEsol": 0.392}, "spin_in_its_sphere_in_HSE06": {"s": -0.048, "p": -0.05, "d": 0.458}, "isotropic_a_MHz": {"HSE06": -1660, "DD-PBE0": -1944, "r²SCAN": -1156, "PBEsol": -608}, "axial_b_MHz": {"HSE06": 0.0, "DD-PBE0": 0.0, "r²SCAN": 0.0, "PBEsol": 0.0}, "principal_values_in_HSE06_MHz": [-1660, -1660, -1660]}, {"nucleus": "¹⁷O", "count": 6, "place_Å": "0.00 0.00 2.15", "from_the_nearest_atom_with_the_most_spin_Å": 2.15, "neighbours": "5 Mg at 2.13 to 2.16 Å and 1 Hg at 2.15 Å", "spin_on_each_atom": {"HSE06": 0.243, "DD-PBE0": 0.249, "r²SCAN": 0.228, "PBEsol": 0.213}, "spin_in_its_sphere_in_HSE06": {"s": 0.006, "p": 0.216}, "isotropic_a_MHz": {"HSE06": -18.7, "DD-PBE0": -20.5, "r²SCAN": -24.9, "PBEsol": -14.7}, "core's_part_of_a_in_HSE06_MHz": 17.6, "axial_b_MHz": {"HSE06": -21.1, "DD-PBE0": -21.9, "r²SCAN": -19.5, "PBEsol": -17.5}, "principal_values_in_HSE06_MHz": [-60.8, 2.36, 2.36], "axis_of_b_in_HSE06": "0.00 0.00 1.00", "quadrupole_coupling_eQVzz/h_MHz": {"HSE06": -7.26, "DD-PBE0": -7.45, "r²SCAN": -6.78, "PBEsol": -6.38}, "η_in_HSE06": 0.0}, {"nucleus": "²⁵Mg", "count": 12, "place_Å": "2.16 2.16 0.00", "from_the_nearest_atom_with_the_most_spin_Å": 3.05, "neighbours": "6 O at 2.05 to 2.16 Å", "spin_on_each_atom": {"HSE06": -0.004, "DD-PBE0": -0.004, "r²SCAN": -0.004, "PBEsol": -0.003}, "spin_in_its_sphere_in_HSE06": {"p": -0.001}, "isotropic_a_MHz": {"HSE06": 0.55, "DD-PBE0": 0.56, "r²SCAN": 0.53, "PBEsol": 0.54}, "axial_b_MHz": {"HSE06": -0.06, "DD-PBE0": -0.06, "r²SCAN": -0.06, "PBEsol": -0.06}, "principal_values_in_HSE06_MHz": [0.66, 0.56, 0.42], "axis_of_b_in_HSE06": "0.71 0.71 0.00", "quadrupole_coupling_eQVzz/h_MHz": {"HSE06": 2.39, "DD-PBE0": 2.43, "r²SCAN": 2.36, "PBEsol": 2.13}, "η_in_HSE06": 0.93}, {"nucleus": "²⁵Mg", "count": 6, "place_Å": "0.00 4.29 0.00", "from_the_nearest_atom_with_the_most_spin_Å": 4.29, "neighbours": "6 O at 2.03 to 2.13 Å", "spin_on_each_atom": {"HSE06": 0.007, "DD-PBE0": 0.007, "r²SCAN": 0.007, "PBEsol": 0.007}, "spin_in_its_sphere_in_HSE06": {"p": 0.001, "d": 0.002}, "isotropic_a_MHz": {"HSE06": -0.06, "DD-PBE0": -0.07, "r²SCAN": -0.14, "PBEsol": -0.23}, "axial_b_MHz": {"HSE06": -0.27, "DD-PBE0": -0.28, "r²SCAN": -0.26, "PBEsol": -0.23}, "principal_values_in_HSE06_MHz": [-0.6, 0.21, 0.21], "axis_of_b_in_HSE06": "0.00 1.00 0.00", "quadrupole_coupling_eQVzz/h_MHz": {"HSE06": 2.1, "DD-PBE0": 2.19, "r²SCAN": 1.84, "PBEsol": 1.59}, "η_in_HSE06": 0.0}], "agreement_between_methods": {"about": "Each is against HSE06. The overlap is 1 − Σ|s − s′|/Σ(|s| + |s′|) over all atoms, and is 1 where their spins are the same. The counts and the mean are over the shells above that have a principal value of 5 MHz or more in HSE06, and the mean is of the changes' sizes, in the principal value whose axis lies nearest to that of HSE06's largest.", "DD-PBE0": {"overlap_of_the_atoms'_spins": 0.98, "shells_with_the_same_sign_of_a": "2 of 2", "same_strongest_shell": true, "mean_change_in_the_largest_principal_value_percent": 11}, "r²SCAN": {"overlap_of_the_atoms'_spins": 0.96, "shells_with_the_same_sign_of_a": "2 of 2", "same_strongest_shell": true, "mean_change_in_the_largest_principal_value_percent": 18}, "PBEsol": {"overlap_of_the_atoms'_spins": 0.91, "shells_with_the_same_sign_of_a": "2 of 2", "same_strongest_shell": true, "mean_change_in_the_largest_principal_value_percent": 41}}, "host_crystal": {"space_group": "Fm-3m", "primitive_cell_Å": ["2.1019 -2.1019 0.0000", "-2.1019 0.0000 -2.1019", "2.1019 2.1019 0.0000"], "supercell_matrix": [[1, 4, 5], [-1, -2, 3], [3, -2, -1]], "nearest_image_Å": 12.6}, "run_times": ["a rough start in PBEsol or PBEsol+U, an HSE06 relaxation, and the couplings in HSE06 and then in the three other methods, in VASP (160 atoms): 5,890 s on 16 vCPUs (Intel Xeon)."]}